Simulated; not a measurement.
{"formula": "Ca0.5La0.5VO3", "space_group": "Pnma", "property": "random alloy", "of": {"alloy": "Ca1-xLaxVO3", "x": 0.5}, "method": {"name": "r²SCAN+U (U = 1 eV on V) on a special quasirandom cell of 80 atoms, at 0 K and without the entropy of mixing; the gap is HSE06's without spin–orbit coupling, from that cell's highest filled level to its lowest empty one", "program": "The DFT code, and icet 4.0 for the arrangement", "known_error": "In our tests on seven magnetic oxides of Ti or V, HSE06's gap was 0.9 to 2.2 eV wider than the measured one."}, "notes": ["The gap is that of one small arrangement, whose outermost levels may lie on a few atoms, so it can differ in a larger cell.", "HSE06 can hold up the moments of an open d shell, and open a false gap in a compound that is really a metal, or make a real gap far too wide.", "r²SCAN+U can choose the wrong magnetic order for an end member, or give one to a crystal that really has none.", "The formation energy is relative to fcc Ca, double hcp La, V's fitted energy and O₂'s fitted energy."], "caution": "Some of these results are doubtful; see the notes after them.", "structure": {"cell": {"a": 5.451, "b": 7.737, "c": 5.44}, "sites": [[{"Ca": 0.5, "La": 0.5}, "4c", 0.0302, 0.25, 0.4947], ["V", "4a", 0, 0, 0], ["O", "4c", 0.4856, 0.25, 0.5684], ["O", "8d", 0.2228, 0.5351, 0.7107]], "relaxed_in": "r²SCAN+U", "starting_structure": "one between the relaxed CaVO3 and LaVO3, both begun in the structure of CaVO3, which is a calculated one from the Materials Project"}, "values": {"band_gap_eV": 1.62, "mixing_energy_meV_per_atom": -10.0, "interaction_parameter_eV_per_shared_site": -0.199, "formation_energy_eV_per_atom": -3.115, "net_spin_moment_μB_per_atom": 0.0, "mean_sizes_of_spin_moments_in_atomic_spheres_μB": {"V": 1.12}, "density_g_per_cm3": 5.45, "volume_Å3_per_atom": 11.47, "volume_above_vegards_law_percent": 0.3}, "ground_state": {"method": "r²SCAN+U", "program": "dft", "energy_above_hull_meV_per_atom": 0}, "notes_on_the_results": {"notes": ["Among measured and predicted phases the hull is of CaLaV2O6 (Pmn2_1), and lies 12 meV per atom below the end members in this structure, from which the mixing energy is taken.", "The cell's spins were started in the antiferromagnetic order that was found for LaVO3, with its ions' orbitals filled as in the end members. No other start was tried, so a lower state may exist, and a real alloy's spins may be disordered. The mixing energy is taken from each end member's own lowest state, which for CaVO3 is antiferromagnetic.", "A U can give moments to a compound with one d electron that really has none, as it does the metal SrVO₃, and VO₂, whose ions really pair. An end member here has similarly small moments, so the alloy's values may share that doubt.", "The structure is the supercell's average, in CaVO3's symmetry, and the atoms lie up to 0.12 Å from its sites. A learned potential took the relaxation's first steps, and DFT finished it.", "Another structure of this formula, one built by analogy with a form of CaHoV₂O₆, in space group Pmn2_1, lies 2 meV per atom below the crystal, which counts as a tie, and has nearly the same volume."]}, "run_times": {"this_property": ["r²SCAN+U single point, 15 runs (20 atoms): from 11 s (36 k-points, light settings) to 48 s (24 k-points, spin-polarised, light settings) on 4 vCPUs (AMD EPYC), summing to 6.3 min.", "r²SCAN+U single point, 40 runs (spin-polarised): from 10 s (20 atoms, 192 k-points, light settings) to 8.1 min (80 atoms, 48 k-points) on 16 vCPUs, summing to 23 min.", "r²SCAN+U search for the lowest filling of the orbitals, 5 runs (20 atoms, spin-polarised, light settings): from 15 s to 8.1 min (both of those: 18 k-points) on 4 vCPUs (AMD EPYC), summing to 20 min.", "r²SCAN+U relaxation, 9 runs (spin-polarised): from 18 s (20 atoms, 96 k-points, 10 steps) to 12 min (80 atoms, 3×3×3 k-mesh, 7 steps) on 16 vCPUs, summing to 18 min.", "r²SCAN+U single point with band energies, 8 runs (spin-polarised): from 16 s (20 atoms, 200 k-points, bands at 10 k-points) to 16 min (80 atoms, 48 k-points, bands at 119 k-points) on 16 vCPUs (AMD EPYC), summing to 29 min.", "The learned potential PET-OMat, first guess at the structure, which DFT may not use (20 atoms): 9 s on 4 vCPUs (AMD EPYC).", "The learned potential PET-OMat, relaxations of the shaken end members, with the choice of their supercell (80 atoms): 37 s on 4 vCPUs (AMD EPYC).", "icet and the learned potential PET-OMat, search for a special quasirandom structure, and its relaxation to start DFT from (80 atoms): 44 s on 4 vCPUs (AMD EPYC).", "r²SCAN+U relaxation, unconverged, 2 runs (80 atoms, 3×3×3 k-mesh, spin-polarised, 6 steps): 17 to 18 min each on 16 vCPUs (AMD EPYC).", "HSE06 single point with band energies (80 atoms, 8 k-points, bands at 1 k-point, spin-polarised): 6.7 min on 32 vCPUs (AMD EPYC).", "Together these used 34 vCPU-hours.", "Its runs, timed or not, include those on its pure end members."]}}